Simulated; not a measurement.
{"formula": "AgHfSi2O7", "space_group": "C2", "property": "relaxed structure and formation energy", "method": {"name": "r²SCAN", "program": "dft", "known_error": "On oxides and halides in our tests, it missed measured formation enthalpies by 0.07 eV per atom and volumes by 1% on average. Its competing phases and elements may have used any of our builds. Put on one zero, their energies agreed within 0.13 meV per atom in nine of ten, but about one magnetic run in fifty ended in another state."}, "notes": ["A learned potential took the relaxation's first steps, and DFT finished it. No distortion of lower symmetry was looked for, except any that an order of spins or orbitals brings, so the crystal may be unstable against one.", "The values with spin–orbit coupling rest on a further run, with no atom moved and the spins started along c. All the others leave it out.", "The hull is built from a list of measured and predicted phases of these elements, in the same method. Most of those were relaxed by a learned potential and then loosely by DFT, which in a few left the potential's cell as it was.", "In our tests the cohesive energies of 22 transition metals missed by 0.4 eV per atom on average, and a compound carries its elements' errors in proportion.", "A label such as O1 counts that element's sites, in the structure's order.", "The formation energy is relative to fcc Ag, hcp Hf, diamond Si and O₂ molecules.", "Our list of phases has no other structure of this formula, so none was compared.", "Its gap is called direct or indirect in the zone of the magnetic cell, which is twice as large as the crystal's primitive cell and folds its bands.", "r²SCAN can choose the wrong magnetic order, or give one to a crystal that really has none."], "caution": "Some of these results are doubtful; see the notes after them.", "values": {"formation_energy_eV_per_atom": -2.672, "energy_above_hull_meV_per_atom": 63, "cohesive_energy_eV_per_atom": 6.17, "band_gap_eV": 0.78, "gap_is_direct": false, "least_direct_gap_eV": 0.89, "density_g_per_cm3": 5.61, "volume_Å3_per_atom": 12.22, "magnetic_order": "antiferromagnetic", "kind_of_order_is_decided_in_this_method": true, "net_moment_μB_per_formula_unit": 0.0, "formation_energy_with_spin_orbit_eV_per_atom": -2.672, "band_gap_with_spin_orbit_eV": 0.76, "dimensions_of_bonding": 3, "is_polar": true, "nearest_neighbours_Å": {"Si–O": 1.61, "Hf–O": 2.0, "Ag–O": 2.21}, "neighbours": {"Ag": "6 O (4 at 2.21 and 2 at 2.81 Å) [2 more O at 3.08 Å]", "Hf": "6 O (2 at 2.00, 2 at 2.11 and 2 at 2.12 Å) [HfO₆ octahedron, angles 81 to 104°]", "Si": "4 O at 1.61 to 1.64 Å [SiO₄ tetrahedron, angles 105 to 112°]", "O1": "2 Si at 1.62 Å (143° apart)", "O2 and O4": "1 Si at 1.63 to 1.64 Å, 1 Hf at 2.11 to 2.12 Å and 1 Ag at 2.21 Å", "O3": "1 Si at 1.61 Å, 1 Hf at 2.00 Å (Si–O–Hf 153°) and 1 Ag at 2.81 Å"}, "shortest_distances_of_other_pairs_Å": {"Si–Si": 3.08, "Ag–Si": 3.26, "Ag–Hf": 3.27, "Hf–Si": 3.37}, "lowest_mixture_of_other_formulas": [{"formula": "HfSiO4", "space_group": "I4_1/amd", "share_of_atoms": 0.545, "formation_energy_eV_per_atom": -3.451, "structure_is_from": "the Materials Project"}, {"formula": "SiO2", "space_group": "P3_221", "share_of_atoms": 0.273, "formation_energy_eV_per_atom": -3.021, "structure_is_from": "the Materials Project"}, {"formula": "AgO", "space_group": "P2_1/c", "share_of_atoms": 0.182, "formation_energy_eV_per_atom": -0.156, "structure_is_from": "the Materials Project"}], "energy_above_that_mixture_meV_per_atom": 63}, "structure": {"cell": {"a": 6.818, "b": 8.541, "c": 4.752, "beta": 103.63}, "sites": [["Ag", "2a", 0, 0, 0], ["Hf", "2a", 0, 0.617, 0], ["Si", "4c", 0.204, 0.2898, 0.414], ["O", "2b", 0, 0.229, 0.5], ["O", "4c", 0.1215, 0.8006, 0.2857], ["O", "4c", 0.1699, 0.4562, 0.2519], ["O", "4c", 0.2444, 0.6532, 0.8011]], "relaxed_in": "r²SCAN", "before_relaxation": {"source": "a calculated one from the Open Quantum Materials Database", "space_group": "C2", "cell": {"a": 6.81, "b": 8.553, "c": 4.72, "beta": 103.01}, "sites": [["Ag", "2a", 0, 0, 0], ["Hf", "2a", 0, 0.6153, 0], ["Si", "4c", 0.2054, 0.289, 0.414], ["O", "2b", 0, 0.2273, 0.5], ["O", "4c", 0.1195, 0.7989, 0.2857], ["O", "4c", 0.1714, 0.4557, 0.2501], ["O", "4c", 0.2424, 0.6507, 0.8006]]}}, "notes_on_the_results": {"notes": ["Through its 6 O, Ag shares edges with 3 Hf, and corners with 6 Si. Through its 6 O, Hf shares edges with 3 Ag, and corners with 6 Si. Through its 4 O, Si shares corners with 3 Ag, 3 Hf and 1 Si (Si–O–Si 143°).", "Without a U, the gap in r²SCAN of a compound with moments on an open d shell can be several times too narrow."]}, "run_times": {"relaxation_and_ground_state": ["The learned potential PET-MAD, first guess at the structure, which DFT may not use (11 atoms): 14 s on 4 vCPUs (AMD EPYC).", "r²SCAN single point, 6 runs (11 atoms): from 15 s (144 k-points, light settings) to 26 s (160 k-points, spin-polarised, light settings) on 4 vCPUs (AMD EPYC), summing to 2.1 min.", "r²SCAN single point, 8 runs (spin-polarised): from 11 s (22 atoms, 72 k-points, light settings) to 21 s (22 atoms, 144 k-points) on 16 vCPUs (AMD EPYC), summing to 2.2 min.", "r²SCAN relaxation (11 atoms, 144 k-points, spin-polarised, 6 steps): 16 s on 16 vCPUs (AMD EPYC).", "r²SCAN single point with band energies, 4 runs (22 atoms, spin-polarised): from 14 s (48 k-points, bands at 15 k-points) to 55 s (144 k-points, bands at 173 k-points) on 16 vCPUs (AMD EPYC), summing to 2.1 min.", "r²SCAN+SOC single point with band energies (22 atoms, 48 k-points, bands at 15 k-points): 31 s on 16 vCPUs (AMD EPYC).", "Together these used 91 vCPU-minutes."]}}